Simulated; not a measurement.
{"material": "amorphous B₀.₆Ta₀.₄O₁.₉ on GaN", "family": "amorphous insulators on GaN and silicon carbide", "design": {"channel": "GaN", "host": "B", "guest": "Ta", "share": 0.4, "nitrogen": 0}, "what": "one periodic stack of amorphous B₀.₆Ta₀.₄O₁.₉ and GaN(0001), with two interfaces", "formula": "Ga120Ta16B24H18N120O85", "method": "Quenched from the melt with the learned potential PET-MAD, and partly relaxed in r²SCAN with the channel's inner planes held. The barriers use this stack's line-up, HSE06 edges for the channel, and dielectric-dependent PBE0 edges for the vibrating glass. The channel is two mirrored halves, whose backs are capped with hydrogen and face each other across a gap.", "check_against_measurements": {"summary": "Barriers for holes were compared with 18 photoemission values from three groups, mostly of simple oxides on GaN. A change of insulator within one group's values was 0.63 eV off, against 1.03 eV for predicting no change, but among the metal oxides alone it was hardly better than predicting no change. Barriers for electrons failed the same check (1.6 eV off, no better than no change), and oxynitrides, the interface's own dipole and the other properties are unchecked.", "properties": {"barrier for holes": {"bar": "missed, with an error in a change of 0.63 eV, where 0.5 was allowed and predicting no change gives 1.03", "least_change_taken_as_resolved": "0.65 eV"}}, "failed": {"barrier for electrons": "an error in a change of 1.63 eV, against a bar of 0.50 and 1.60 for predicting no change"}}, "known_limit": "Against 12 measured cases on GaN and SiC, ten of this method's conduction edges were within about 0.8 eV, as often high as low. MgO's was about 3 eV too low, and that of an oxide of Al and Ti 1.5 eV too high. So a change in the barrier for electrons between insulators was no better than predicting none.", "caveats": ["By our own rule, a cell is partly crystallised if its cations' strongest Bragg peak is over half a perfect crystal's. Glassy ones have 0.15 to 0.4 of it, and some lie between.", "The hybrid's gaps of these glasses can miss those of real films by about 2 eV either way. Silica's is 9.9 eV against a measured 8.9 (Afanas'ev and Stesmans, 2000), and MgO's barriers on GaN are 2.3 eV for holes and 0.1 for electrons, against a measured 1.2 and 2.8 (Supardan and colleagues, 2019)."], "quench_ps": 13.8, "partly_crystallised": false, "strongest_bragg_peak_of_the_cations": 0.165, "barriers_ev": {"electrons": 1.491, "holes": 2.128}, "r2scan_gap_at_one_k_point_ev": 2.177, "largest_force_left_ev_angstrom": 0.192, "structure_from_learned_potential": {"lattice_angstrom": [[9.567, 5.524, 0.0], [-9.567, 5.524, 0.0], [0.0, 0.0, 46.256]], "sites_fractional": [["Ga", 0.995, 0.4999, 0.6067], ["Ga", 0.1619, 0.8349, 0.6062], ["Ga", 0.9883, 0.9949, 0.6047], ["Ga", 0.1655, 0.3324, 0.6049], ["Ga", 0.3244, 0.6573, 0.6084], ["Ga", 0.3292, 0.1661, 0.6052], ["Ga", 0.4985, 0.4995, 0.6056], ["Ga", 0.657, 0.8234, 0.6069], ["Ga", 0.4954, 0.9967, 0.6057], ["Ga", 0.6644, 0.3357, 0.6056], ["Ga", 0.8306, 0.6659, 0.6046], ["Ga", 0.8313, 0.1675, 0.6066], ["N", 0.163, 0.6676, 0.5936], ["N", 0.3302, 0.9997, 0.5927], ["N", 0.1596, 0.1616, 0.5927], ["N", 0.3338, 0.4994, 0.5917], ["N", 0.4907, 0.8271, 0.5935], ["N", 0.497, 0.3329, 0.5919], ["N", 0.6644, 0.6636, 0.5915], ["N", 0.8207, 0.996, 0.5926], ["N", 0.6626, 0.1668, 0.5935], ["N", 0.8294, 0.4986, 0.5915], ["N", 0.9964, 0.8322, 0.5911], ["N", 0.9981, 0.3347, 0.5925], ["Ga", 0.1666, 0.6668, 0.5511], ["Ga", 0.3328, 0.9997, 0.5504], ["Ga", 0.1658, 0.166, 0.5503], ["Ga", 0.334, 0.5008, 0.5502], ["Ga", 0.4984, 0.8317, 0.551], ["Ga", 0.5002, 0.334, 0.5501], ["Ga", 0.6665, 0.6664, 0.55], ["Ga", 0.831, 0.9992, 0.5505], ["Ga", 0.6665, 0.1669, 0.5507], ["Ga", 0.8331, 0.4999, 0.55], ["Ga", 0.9998, 0.833, 0.5498], ["Ga", 0.9997, 0.3339, 0.5505], ["N", 0.0, 0.5, 0.5366], ["N", 0.1667, 0.8333, 0.5366], ["N", 0.0, 0.0, 0.5366], ["N", 0.1667, 0.3333, 0.5366], ["N", 0.3333, 0.6667, 0.5366], ["N", 0.3333, 0.1667, 0.5366], ["N", 0.5, 0.5, 0.5366], ["N", 0.6667, 0.8333, 0.5366], ["N", 0.5, 0.0, 0.5366], ["N", 0.6667, 0.3333, 0.5366], ["N", 0.8333, 0.6667, 0.5366], ["N", 0.8333, 0.1667, 0.5366], ["Ga", 0.0, 0.5, 0.4943], ["Ga", 0.1667, 0.8333, 0.4943], ["Ga", 0.0, 0.0, 0.4943], ["Ga", 0.1667, 0.3333, 0.4943], ["Ga", 0.3333, 0.6667, 0.4943], ["Ga", 0.3333, 0.1667, 0.4943], ["Ga", 0.5, 0.5, 0.4943], ["Ga", 0.6667, 0.8333, 0.4943], ["Ga", 0.5, 0.0, 0.4943], ["Ga", 0.6667, 0.3333, 0.4943], ["Ga", 0.8333, 0.6667, 0.4943], ["Ga", 0.8333, 0.1667, 0.4943], ["N", 0.1667, 0.6667, 0.4804], ["N", 0.3333, 1.0, 0.4804], ["N", 0.1667, 0.1667, 0.4804], ["N", 0.3333, 0.5, 0.4804], ["N", 0.5, 0.8333, 0.4804], ["N", 0.5, 0.3333, 0.4804], ["N", 0.6667, 0.6667, 0.4804], ["N", 0.8333, 1.0, 0.4804], ["N", 0.6667, 0.1667, 0.4804], ["N", 0.8333, 0.5, 0.4804], ["N", 0.0, 0.8333, 0.4804], ["N", 1.0, 0.3333, 0.4804], ["Ga", 0.1667, 0.6667, 0.4381], ["Ga", 0.3333, 1.0, 0.4381], ["Ga", 0.1667, 0.1667, 0.4381], ["Ga", 0.3333, 0.5, 0.4381], ["Ga", 0.5, 0.8333, 0.4381], ["Ga", 0.5, 0.3333, 0.4381], ["Ga", 0.6667, 0.6667, 0.4381], ["Ga", 0.8333, 1.0, 0.4381], ["Ga", 0.6667, 0.1667, 0.4381], ["Ga", 0.8333, 0.5, 0.4381], ["Ga", 0.0, 0.8333, 0.4381], ["Ga", 1.0, 0.3333, 0.4381], ["N", 0.0, 0.5, 0.4243], ["N", 0.1667, 0.8333, 0.4243], ["N", 0.0, 0.0, 0.4243], ["N", 0.1667, 0.3333, 0.4243], ["N", 0.3333, 0.6667, 0.4243], ["N", 0.3333, 0.1667, 0.4243], ["N", 0.5, 0.5, 0.4243], ["N", 0.6667, 0.8333, 0.4243], ["N", 0.5, 0.0, 0.4243], ["N", 0.6667, 0.3333, 0.4243], ["N", 0.8333, 0.6667, 0.4243], ["N", 0.8333, 0.1667, 0.4243], ["Ga", 0.0, 0.5, 0.382], ["Ga", 0.1667, 0.8333, 0.382], ["Ga", 0.0, 0.0, 0.382], ["Ga", 0.1667, 0.3333, 0.382], ["Ga", 0.3333, 0.6667, 0.382], ["Ga", 0.3333, 0.1667, 0.382], ["Ga", 0.5, 0.5, 0.382], ["Ga", 0.6667, 0.8333, 0.382], ["Ga", 0.5, 0.0, 0.382], ["Ga", 0.6667, 0.3333, 0.382], ["Ga", 0.8333, 0.6667, 0.382], ["Ga", 0.8333, 0.1667, 0.382], ["N", 0.1667, 0.6667, 0.3681], ["N", 0.3333, 1.0, 0.3681], ["N", 0.1667, 0.1667, 0.3681], ["N", 0.3333, 0.5, 0.3681], ["N", 0.5, 0.8333, 0.3681], ["N", 0.5, 0.3333, 0.3681], ["N", 0.6667, 0.6667, 0.3681], ["N", 0.8333, 1.0, 0.3681], ["N", 0.6667, 0.1667, 0.3681], ["N", 0.8333, 0.5, 0.3681], ["N", 0.0, 0.8333, 0.3681], ["N", 1.0, 0.3333, 0.3681], ["H", 0.3333, 1.0, 0.3461], ["H", 0.1667, 0.1667, 0.3461], ["H", 0.3333, 0.5, 0.3461], ["H", 0.5, 0.8333, 0.3461], ["H", 0.6667, 0.6667, 0.3461], ["H", 0.6667, 0.1667, 0.3461], ["H", 0.8333, 0.5, 0.3461], ["H", 0.0, 0.8333, 0.3461], ["H", 1.0, 0.3333, 0.3461], ["Ga", 0.9926, 0.4898, 0.9987], ["Ga", 0.1673, 0.8309, 0.999], ["Ga", 0.0019, 0.9986, 0.9998], ["Ga", 0.1716, 0.3358, 0.9998], ["Ga", 0.3324, 0.6658, 0.0005], ["Ga", 0.3337, 0.1647, 0.0002], ["Ga", 0.4947, 0.5007, 0.9986], ["Ga", 0.6669, 0.8314, 0.0005], ["Ga", 0.5014, 0.9994, 0.9997], ["Ga", 0.6643, 0.3312, 1.0], ["Ga", 0.8319, 0.6672, 0.9999], ["Ga", 0.8336, 0.1618, 0.0008], ["N", 0.159, 0.6588, 0.0129], ["N", 0.3345, 0.9985, 0.0139], ["N", 0.1684, 0.1658, 0.0133], ["N", 0.3331, 0.5023, 0.0153], ["N", 0.5016, 0.8345, 0.0141], ["N", 0.5005, 0.3347, 0.0129], ["N", 0.6631, 0.6637, 0.0138], ["N", 0.835, 0.9986, 0.0143], ["N", 0.6672, 0.1666, 0.0141], ["N", 0.8299, 0.4984, 0.0132], ["N", 0.0021, 0.8318, 0.0138], ["N", 0.0005, 0.3285, 0.0137], ["Ga", 0.1653, 0.6653, 0.0554], ["Ga", 0.3335, 0.9996, 0.0559], ["Ga", 0.1668, 0.1667, 0.0557], ["Ga", 0.3337, 0.5006, 0.0563], ["Ga", 0.5004, 0.8336, 0.056], ["Ga", 0.5005, 0.3342, 0.0556], ["Ga", 0.6657, 0.6659, 0.0557], ["Ga", 0.8338, 1.0, 0.0562], ["Ga", 0.6665, 0.1665, 0.0561], ["Ga", 0.8332, 0.5001, 0.0556], ["Ga", 0.0007, 0.8332, 0.0557], ["Ga", 0.0007, 0.3331, 0.0558], ["N", 0.0, 0.5, 0.07], ["N", 0.1667, 0.8333, 0.07], ["N", 0.0, 0.0, 0.07], ["N", 0.1667, 0.3333, 0.07], ["N", 0.3333, 0.6667, 0.07], ["N", 0.3333, 0.1667, 0.07], ["N", 0.5, 0.5, 0.07], ["N", 0.6667, 0.8333, 0.07], ["N", 0.5, 0.0, 0.07], ["N", 0.6667, 0.3333, 0.07], ["N", 0.8333, 0.6667, 0.07], ["N", 0.8333, 0.1667, 0.07], ["Ga", 0.0, 0.5, 0.1123], ["Ga", 0.1667, 0.8333, 0.1123], ["Ga", 0.0, 0.0, 0.1123], ["Ga", 0.1667, 0.3333, 0.1123], ["Ga", 0.3333, 0.6667, 0.1123], ["Ga", 0.3333, 0.1667, 0.1123], ["Ga", 0.5, 0.5, 0.1123], ["Ga", 0.6667, 0.8333, 0.1123], ["Ga", 0.5, 0.0, 0.1123], ["Ga", 0.6667, 0.3333, 0.1123], ["Ga", 0.8333, 0.6667, 0.1123], ["Ga", 0.8333, 0.1667, 0.1123], ["N", 0.1667, 0.6667, 0.1261], ["N", 0.3333, 1.0, 0.1261], ["N", 0.1667, 0.1667, 0.1261], ["N", 0.3333, 0.5, 0.1261], ["N", 0.5, 0.8333, 0.1261], ["N", 0.5, 0.3333, 0.1261], ["N", 0.6667, 0.6667, 0.1261], ["N", 0.8333, 1.0, 0.1261], ["N", 0.6667, 0.1667, 0.1261], ["N", 0.8333, 0.5, 0.1261], ["N", 0.0, 0.8333, 0.1261], ["N", 1.0, 0.3333, 0.1261], ["Ga", 0.1667, 0.6667, 0.1684], ["Ga", 0.3333, 1.0, 0.1684], ["Ga", 0.1667, 0.1667, 0.1684], ["Ga", 0.3333, 0.5, 0.1684], ["Ga", 0.5, 0.8333, 0.1684], ["Ga", 0.5, 0.3333, 0.1684], ["Ga", 0.6667, 0.6667, 0.1684], ["Ga", 0.8333, 1.0, 0.1684], ["Ga", 0.6667, 0.1667, 0.1684], ["Ga", 0.8333, 0.5, 0.1684], ["Ga", 0.0, 0.8333, 0.1684], ["Ga", 1.0, 0.3333, 0.1684], ["N", 0.0, 0.5, 0.1823], ["N", 0.1667, 0.8333, 0.1823], ["N", 0.0, 0.0, 0.1823], ["N", 0.1667, 0.3333, 0.1823], ["N", 0.3333, 0.6667, 0.1823], ["N", 0.3333, 0.1667, 0.1823], ["N", 0.5, 0.5, 0.1823], ["N", 0.6667, 0.8333, 0.1823], ["N", 0.5, 0.0, 0.1823], ["N", 0.6667, 0.3333, 0.1823], ["N", 0.8333, 0.6667, 0.1823], ["N", 0.8333, 0.1667, 0.1823], ["Ga", 0.0, 0.5, 0.2246], ["Ga", 0.1667, 0.8333, 0.2246], ["Ga", 0.0, 0.0, 0.2246], ["Ga", 0.1667, 0.3333, 0.2246], ["Ga", 0.3333, 0.6667, 0.2246], ["Ga", 0.3333, 0.1667, 0.2246], ["Ga", 0.5, 0.5, 0.2246], ["Ga", 0.6667, 0.8333, 0.2246], ["Ga", 0.5, 0.0, 0.2246], ["Ga", 0.6667, 0.3333, 0.2246], ["Ga", 0.8333, 0.6667, 0.2246], ["Ga", 0.8333, 0.1667, 0.2246], ["N", 0.1667, 0.6667, 0.2384], ["N", 0.3333, 1.0, 0.2384], ["N", 0.1667, 0.1667, 0.2384], ["N", 0.3333, 0.5, 0.2384], ["N", 0.5, 0.8333, 0.2384], ["N", 0.5, 0.3333, 0.2384], ["N", 0.6667, 0.6667, 0.2384], ["N", 0.8333, 1.0, 0.2384], ["N", 0.6667, 0.1667, 0.2384], ["N", 0.8333, 0.5, 0.2384], ["N", 0.0, 0.8333, 0.2384], ["N", 1.0, 0.3333, 0.2384], ["H", 0.3333, 1.0, 0.2605], ["H", 0.1667, 0.1667, 0.2605], ["H", 0.3333, 0.5, 0.2605], ["H", 0.5, 0.8333, 0.2605], ["H", 0.6667, 0.6667, 0.2605], ["H", 0.6667, 0.1667, 0.2605], ["H", 0.8333, 0.5, 0.2605], ["H", 0.0, 0.8333, 0.2605], ["H", 1.0, 0.3333, 0.2605], ["O", 0.8039, 0.1695, 0.9596], ["Ta", 0.9199, 0.704, 0.8864], ["Ta", 0.5647, 0.3269, 0.7346], ["O", 0.6606, 0.7106, 0.7545], ["B", 0.195, 0.4099, 0.9071], ["O", 0.6728, 0.0473, 0.8562], ["O", 0.0805, 0.4508, 0.8133], ["O", 0.3737, 0.9992, 0.9149], ["O", 0.6631, 0.3699, 0.6463], ["O", 0.9557, 0.5063, 0.6451], ["O", 0.925, 0.422, 0.9616], ["O", 0.3164, 0.1641, 0.7997], ["O", 0.5147, 0.0069, 0.9587], ["B", 0.3504, 0.8161, 0.8116], ["B", 0.1145, 0.5866, 0.8125], ["O", 0.9663, 0.5629, 0.894], ["B", 0.2031, 0.4663, 0.6569], ["O", 0.7244, 0.0144, 0.7877], ["Ta", 0.4848, 0.1624, 0.9343], ["Ta", 0.5683, 0.6027, 0.7907], ["O", 0.4381, 0.664, 0.7772], ["Ta", 0.6736, 0.9799, 0.9325], ["O", 0.7136, 0.1344, 0.9045], ["O", 0.6753, 0.2937, 0.957], ["O", 0.6572, 0.4524, 0.6974], ["O", 0.1423, 0.4366, 0.6846], ["O", 0.2035, 0.8407, 0.9604], ["B", 0.4684, 0.3293, 0.8785], ["O", 0.6315, 0.7456, 0.8196], ["O", 0.3798, 0.4516, 0.8051], ["B", 0.7642, 0.1192, 0.8783], ["B", 0.3315, 0.4536, 0.9487], ["B", 0.223, 0.8194, 0.7189], ["O", 0.4778, 0.8701, 0.8231], ["O", 0.2696, 0.5981, 0.646], ["O", 0.8231, 0.6892, 0.9612], ["O", 0.6187, 0.492, 0.8155], ["O", 0.1551, 0.2581, 0.711], ["O", 0.8539, 0.1882, 0.6452], ["B", 0.7944, 0.7706, 0.7619], ["Ta", 0.2622, 0.2897, 0.7875], ["B", 0.8334, 0.167, 0.6734], ["O", 0.8813, 0.2569, 0.7898], ["O", 0.1659, 0.2812, 0.8972], ["O", 0.3204, 0.8946, 0.6986], ["B", 0.868, 0.4075, 0.7286], ["Ta", 0.6729, 0.9336, 0.8251], ["B", 0.8337, 0.131, 0.7755], ["O", 0.1875, 0.3489, 0.6437], ["O", 0.3459, 0.6999, 0.962], ["O", 0.5397, 0.8559, 0.6975], ["O", 0.1554, 0.1061, 0.7554], ["O", 0.5118, 0.5056, 0.6475], ["O", 0.8156, 0.7213, 0.7881], ["O", 0.2018, 0.6927, 0.908], ["O", 0.3387, 0.2789, 0.8661], ["Ta", 0.2687, 0.0058, 0.7732], ["Ta", 0.3263, 0.8177, 0.9358], ["O", 0.0366, 0.9805, 0.6969], ["O", 0.5628, 0.4458, 0.761], ["B", 0.2902, 0.3302, 0.7227], ["O", 0.5897, 0.4248, 0.8652], ["O", 0.029, 0.8246, 0.8532], ["O", 0.508, 0.8521, 0.9163], ["O", 0.9853, 0.4716, 0.745], ["Ta", 0.0043, 0.0532, 0.7313], ["O", 0.0923, 0.9017, 0.7952], ["B", 0.081, 0.3016, 0.6931], ["Ta", 0.5093, 0.0022, 0.6843], ["Ta", 0.8383, 0.5184, 0.6721], ["B", 0.6644, 0.5069, 0.8428], ["O", 0.0109, 0.6191, 0.8069], ["O", 0.4338, 0.1511, 0.7504], ["O", 0.0958, 0.141, 0.8555], ["O", 0.4608, 0.4992, 0.9601], ["O", 0.9375, 0.9505, 0.6426], ["O", 0.9333, 0.6898, 0.6924], ["Ta", 0.992, 0.8477, 0.6657], ["Ta", 0.4969, 0.3246, 0.6701], ["O", 0.2446, 0.6884, 0.82], ["O", 0.0962, 0.447, 0.9003], ["O", 0.4857, 0.9855, 0.6456], ["O", 0.699, 0.8624, 0.9612], ["O", 0.8376, 0.6726, 0.6448], ["O", 0.5119, 0.6308, 0.688], ["B", 0.2011, 0.233, 0.8739], ["O", 0.7986, 0.9437, 0.9121], ["O", 0.8982, 0.8737, 0.746], ["O", 0.3699, 0.1716, 0.9608], ["O", 0.3194, 0.4927, 0.9206], ["O", 0.2052, 0.3653, 0.9615], ["O", 0.9041, 0.1669, 0.8733], ["O", 0.0164, 0.8524, 0.9122], ["O", 0.7624, 0.6797, 0.9036], ["B", 0.487, 0.7193, 0.7047], ["O", 0.3975, 0.3336, 0.7078], ["O", 0.7382, 0.3361, 0.7412], ["O", 0.8782, 0.4135, 0.6993], ["O", 0.1968, 0.8891, 0.7402], ["O", 0.9483, 0.1911, 0.6913], ["O", 0.5987, 0.7561, 0.6437], ["B", 0.1162, 0.583, 0.7401], ["O", 0.894, 0.1215, 0.7502], ["Ta", 0.9612, 0.7518, 0.8166], ["B", 0.5456, 0.6391, 0.6594], ["B", 0.808, 0.2995, 0.9574], ["O", 0.3656, 0.2054, 0.6443], ["O", 0.0838, 0.2498, 0.7989], ["B", 0.0892, 0.5655, 0.9018], ["O", 0.8655, 0.995, 0.8377], ["O", 0.9899, 0.9844, 0.9605], ["O", 0.2137, 0.5955, 0.7599], ["O", 0.3, 0.3767, 0.7498], ["O", 0.1427, 0.8648, 0.6454], ["O", 0.3948, 0.6599, 0.7266], ["O", 0.3338, 0.8979, 0.7908], ["B", 0.9555, 0.1007, 0.8563], ["B", 0.0132, 0.3241, 0.8007], ["O", 0.4866, 0.2794, 0.9045], ["Ta", 0.8647, 0.8398, 0.9367], ["B", 0.3542, 0.643, 0.7547], ["O", 0.5059, 0.1813, 0.6923], ["O", 0.1482, 0.6764, 0.7182], ["O", 0.7089, 0.1187, 0.6868], ["O", 0.8029, 0.6149, 0.847]]}, "structure_after_r2scan": {"lattice_angstrom": [[9.567, 5.524, 0.0], [-9.567, 5.524, 0.0], [0.0, 0.0, 46.256]], "sites_fractional": [["Ga", 0.9956, 0.4988, 0.607], ["Ga", 0.1648, 0.8352, 0.606], ["Ga", 0.9908, 0.9958, 0.6052], ["Ga", 0.1663, 0.3333, 0.6054], ["Ga", 0.326, 0.6581, 0.6087], ["Ga", 0.3313, 0.1669, 0.6057], ["Ga", 0.5001, 0.5006, 0.6055], ["Ga", 0.6592, 0.8247, 0.6069], ["Ga", 0.4984, 0.9985, 0.6057], ["Ga", 0.6665, 0.3361, 0.6058], ["Ga", 0.8329, 0.6666, 0.6052], ["Ga", 0.8325, 0.1668, 0.6067], ["N", 0.164, 0.6668, 0.5938], ["N", 0.3325, 0.001, 0.5928], ["N", 0.162, 0.163, 0.5931], ["N", 0.3351, 0.5, 0.5919], ["N", 0.4925, 0.828, 0.5937], ["N", 0.4989, 0.3338, 0.5922], ["N", 0.6666, 0.6641, 0.5917], ["N", 0.8233, 0.9958, 0.5928], ["N", 0.665, 0.168, 0.5933], ["N", 0.8312, 0.4996, 0.5918], ["N", 0.9985, 0.8328, 0.5914], ["N", 0.9987, 0.3341, 0.5926], ["Ga", 0.1666, 0.6665, 0.5511], ["Ga", 0.3331, 0.0001, 0.5504], ["Ga", 0.166, 0.1663, 0.5505], ["Ga", 0.334, 0.5007, 0.5503], ["Ga", 0.4985, 0.8318, 0.5511], ["Ga", 0.5003, 0.334, 0.5502], ["Ga", 0.6669, 0.6664, 0.55], ["Ga", 0.8314, 0.9993, 0.5506], ["Ga", 0.6668, 0.1672, 0.5507], ["Ga", 0.8334, 0.5002, 0.5501], ["Ga", 0.9999, 0.833, 0.5499], ["Ga", 0.9997, 0.3338, 0.5506], ["N", 0.0, 0.5, 0.5366], ["N", 0.1667, 0.8333, 0.5366], ["N", 0.0, 0.0, 0.5366], ["N", 0.1667, 0.3333, 0.5366], ["N", 0.3333, 0.6667, 0.5366], ["N", 0.3333, 0.1667, 0.5366], ["N", 0.5, 0.5, 0.5366], ["N", 0.6667, 0.8333, 0.5366], ["N", 0.5, 0.0, 0.5366], ["N", 0.6667, 0.3333, 0.5366], ["N", 0.8333, 0.6667, 0.5366], ["N", 0.8333, 0.1667, 0.5366], ["Ga", 0.0, 0.5, 0.4943], ["Ga", 0.1667, 0.8333, 0.4943], ["Ga", 0.0, 0.0, 0.4943], ["Ga", 0.1667, 0.3333, 0.4943], ["Ga", 0.3333, 0.6667, 0.4943], ["Ga", 0.3333, 0.1667, 0.4943], ["Ga", 0.5, 0.5, 0.4943], ["Ga", 0.6667, 0.8333, 0.4943], ["Ga", 0.5, 0.0, 0.4943], ["Ga", 0.6667, 0.3333, 0.4943], ["Ga", 0.8333, 0.6667, 0.4943], ["Ga", 0.8333, 0.1667, 0.4943], ["N", 0.1667, 0.6667, 0.4804], ["N", 0.3333, 1.0, 0.4804], ["N", 0.1667, 0.1667, 0.4804], ["N", 0.3333, 0.5, 0.4804], ["N", 0.5, 0.8333, 0.4804], ["N", 0.5, 0.3333, 0.4804], ["N", 0.6667, 0.6667, 0.4804], ["N", 0.8333, 1.0, 0.4804], ["N", 0.6667, 0.1667, 0.4804], ["N", 0.8333, 0.5, 0.4804], ["N", 0.0, 0.8333, 0.4804], ["N", 1.0, 0.3333, 0.4804], ["Ga", 0.1667, 0.6667, 0.4381], ["Ga", 0.3333, 1.0, 0.4381], ["Ga", 0.1667, 0.1667, 0.4381], ["Ga", 0.3333, 0.5, 0.4381], ["Ga", 0.5, 0.8333, 0.4381], ["Ga", 0.5, 0.3333, 0.4381], ["Ga", 0.6667, 0.6667, 0.4381], ["Ga", 0.8333, 1.0, 0.4381], ["Ga", 0.6667, 0.1667, 0.4381], ["Ga", 0.8333, 0.5, 0.4381], ["Ga", 0.0, 0.8333, 0.4381], ["Ga", 1.0, 0.3333, 0.4381], ["N", 0.0, 0.5, 0.4243], ["N", 0.1667, 0.8333, 0.4243], ["N", 0.0, 0.0, 0.4243], ["N", 0.1667, 0.3333, 0.4243], ["N", 0.3333, 0.6667, 0.4243], ["N", 0.3333, 0.1667, 0.4243], ["N", 0.5, 0.5, 0.4243], ["N", 0.6667, 0.8333, 0.4243], ["N", 0.5, 0.0, 0.4243], ["N", 0.6667, 0.3333, 0.4243], ["N", 0.8333, 0.6667, 0.4243], ["N", 0.8333, 0.1667, 0.4243], ["Ga", 0.0, 0.5, 0.382], ["Ga", 0.1667, 0.8333, 0.382], ["Ga", 0.0, 0.0, 0.382], ["Ga", 0.1667, 0.3333, 0.382], ["Ga", 0.3333, 0.6667, 0.382], ["Ga", 0.3333, 0.1667, 0.382], ["Ga", 0.5, 0.5, 0.382], ["Ga", 0.6667, 0.8333, 0.382], ["Ga", 0.5, 0.0, 0.382], ["Ga", 0.6667, 0.3333, 0.382], ["Ga", 0.8333, 0.6667, 0.382], ["Ga", 0.8333, 0.1667, 0.382], ["N", 0.1667, 0.6667, 0.3681], ["N", 0.3333, 1.0, 0.3681], ["N", 0.1667, 0.1667, 0.3681], ["N", 0.3333, 0.5, 0.3681], ["N", 0.5, 0.8333, 0.3681], ["N", 0.5, 0.3333, 0.3681], ["N", 0.6667, 0.6667, 0.3681], ["N", 0.8333, 1.0, 0.3681], ["N", 0.6667, 0.1667, 0.3681], ["N", 0.8333, 0.5, 0.3681], ["N", 0.0, 0.8333, 0.3681], ["N", 1.0, 0.3333, 0.3681], ["H", 0.3333, 1.0, 0.3461], ["H", 0.1667, 0.1667, 0.3461], ["H", 0.3333, 0.5, 0.3461], ["H", 0.5, 0.8333, 0.3461], ["H", 0.6667, 0.6667, 0.3461], ["H", 0.6667, 0.1667, 0.3461], ["H", 0.8333, 0.5, 0.3461], ["H", 0.0, 0.8333, 0.3461], ["H", 1.0, 0.3333, 0.3461], ["Ga", 0.9962, 0.4925, 0.9992], ["Ga", 0.1709, 0.8334, 0.9993], ["Ga", 0.0037, 0.9996, 0.0001], ["Ga", 0.1749, 0.3385, 0.9996], ["Ga", 0.3361, 0.6692, 0.0006], ["Ga", 0.3361, 0.1676, 0.0007], ["Ga", 0.498, 0.5027, 0.9996], ["Ga", 0.6689, 0.8337, 0.0011], ["Ga", 0.5047, 0.0026, 0.0002], ["Ga", 0.6677, 0.3337, 0.0007], ["Ga", 0.8336, 0.6684, 0.0006], ["Ga", 0.8364, 0.1639, 0.0017], ["N", 0.1625, 0.6613, 0.0129], ["N", 0.3374, 0.0015, 0.014], ["N", 0.1701, 0.1678, 0.0132], ["N", 0.3356, 0.505, 0.0154], ["N", 0.5041, 0.8375, 0.0144], ["N", 0.5034, 0.3363, 0.0134], ["N", 0.6659, 0.6665, 0.0142], ["N", 0.8378, 0.0005, 0.0146], ["N", 0.6702, 0.1689, 0.0145], ["N", 0.8331, 0.5005, 0.0135], ["N", 0.0047, 0.8333, 0.0138], ["N", 0.0039, 0.3307, 0.0138], ["Ga", 0.1657, 0.6656, 0.0554], ["Ga", 0.3338, 1.0, 0.056], ["Ga", 0.1669, 0.1671, 0.0557], ["Ga", 0.3336, 0.5008, 0.0565], ["Ga", 0.5005, 0.8339, 0.0562], ["Ga", 0.5007, 0.3343, 0.0559], ["Ga", 0.666, 0.6663, 0.0561], ["Ga", 0.8341, 0.0002, 0.0564], ["Ga", 0.6667, 0.1666, 0.0564], ["Ga", 0.8335, 0.5003, 0.0559], ["Ga", 0.001, 0.8334, 0.0558], ["Ga", 0.0012, 0.3334, 0.0559], ["N", 0.0, 0.5, 0.07], ["N", 0.1667, 0.8333, 0.07], ["N", 0.0, 0.0, 0.07], ["N", 0.1667, 0.3333, 0.07], ["N", 0.3333, 0.6667, 0.07], ["N", 0.3333, 0.1667, 0.07], ["N", 0.5, 0.5, 0.07], ["N", 0.6667, 0.8333, 0.07], ["N", 0.5, 0.0, 0.07], ["N", 0.6667, 0.3333, 0.07], ["N", 0.8333, 0.6667, 0.07], ["N", 0.8333, 0.1667, 0.07], ["Ga", 0.0, 0.5, 0.1123], ["Ga", 0.1667, 0.8333, 0.1123], ["Ga", 0.0, 0.0, 0.1123], ["Ga", 0.1667, 0.3333, 0.1123], ["Ga", 0.3333, 0.6667, 0.1123], ["Ga", 0.3333, 0.1667, 0.1123], ["Ga", 0.5, 0.5, 0.1123], ["Ga", 0.6667, 0.8333, 0.1123], ["Ga", 0.5, 0.0, 0.1123], ["Ga", 0.6667, 0.3333, 0.1123], ["Ga", 0.8333, 0.6667, 0.1123], ["Ga", 0.8333, 0.1667, 0.1123], ["N", 0.1667, 0.6667, 0.1261], ["N", 0.3333, 1.0, 0.1261], ["N", 0.1667, 0.1667, 0.1261], ["N", 0.3333, 0.5, 0.1261], ["N", 0.5, 0.8333, 0.1261], ["N", 0.5, 0.3333, 0.1261], ["N", 0.6667, 0.6667, 0.1261], ["N", 0.8333, 1.0, 0.1261], ["N", 0.6667, 0.1667, 0.1261], ["N", 0.8333, 0.5, 0.1261], ["N", 0.0, 0.8333, 0.1261], ["N", 1.0, 0.3333, 0.1261], ["Ga", 0.1667, 0.6667, 0.1684], ["Ga", 0.3333, 1.0, 0.1684], ["Ga", 0.1667, 0.1667, 0.1684], ["Ga", 0.3333, 0.5, 0.1684], ["Ga", 0.5, 0.8333, 0.1684], ["Ga", 0.5, 0.3333, 0.1684], ["Ga", 0.6667, 0.6667, 0.1684], ["Ga", 0.8333, 1.0, 0.1684], ["Ga", 0.6667, 0.1667, 0.1684], ["Ga", 0.8333, 0.5, 0.1684], ["Ga", 0.0, 0.8333, 0.1684], ["Ga", 1.0, 0.3333, 0.1684], ["N", 0.0, 0.5, 0.1823], ["N", 0.1667, 0.8333, 0.1823], ["N", 0.0, 0.0, 0.1823], ["N", 0.1667, 0.3333, 0.1823], ["N", 0.3333, 0.6667, 0.1823], ["N", 0.3333, 0.1667, 0.1823], ["N", 0.5, 0.5, 0.1823], ["N", 0.6667, 0.8333, 0.1823], ["N", 0.5, 0.0, 0.1823], ["N", 0.6667, 0.3333, 0.1823], ["N", 0.8333, 0.6667, 0.1823], ["N", 0.8333, 0.1667, 0.1823], ["Ga", 0.0, 0.5, 0.2246], ["Ga", 0.1667, 0.8333, 0.2246], ["Ga", 0.0, 0.0, 0.2246], ["Ga", 0.1667, 0.3333, 0.2246], ["Ga", 0.3333, 0.6667, 0.2246], ["Ga", 0.3333, 0.1667, 0.2246], ["Ga", 0.5, 0.5, 0.2246], ["Ga", 0.6667, 0.8333, 0.2246], ["Ga", 0.5, 0.0, 0.2246], ["Ga", 0.6667, 0.3333, 0.2246], ["Ga", 0.8333, 0.6667, 0.2246], ["Ga", 0.8333, 0.1667, 0.2246], ["N", 0.1667, 0.6667, 0.2384], ["N", 0.3333, 1.0, 0.2384], ["N", 0.1667, 0.1667, 0.2384], ["N", 0.3333, 0.5, 0.2384], ["N", 0.5, 0.8333, 0.2384], ["N", 0.5, 0.3333, 0.2384], ["N", 0.6667, 0.6667, 0.2384], ["N", 0.8333, 1.0, 0.2384], ["N", 0.6667, 0.1667, 0.2384], ["N", 0.8333, 0.5, 0.2384], ["N", 0.0, 0.8333, 0.2384], ["N", 1.0, 0.3333, 0.2384], ["H", 0.3333, 1.0, 0.2605], ["H", 0.1667, 0.1667, 0.2605], ["H", 0.3333, 0.5, 0.2605], ["H", 0.5, 0.8333, 0.2605], ["H", 0.6667, 0.6667, 0.2605], ["H", 0.6667, 0.1667, 0.2605], ["H", 0.8333, 0.5, 0.2605], ["H", 0.0, 0.8333, 0.2605], ["H", 1.0, 0.3333, 0.2605], ["O", 0.8082, 0.1711, 0.9605], ["Ta", 0.9403, 0.6973, 0.8877], ["Ta", 0.5762, 0.3221, 0.7338], ["O", 0.7063, 0.6871, 0.7585], ["B", 0.2347, 0.431, 0.9022], ["O", 0.7417, 0.0845, 0.8548], ["O", 0.1363, 0.4652, 0.8151], ["O", 0.379, 0.0081, 0.9154], ["O", 0.6677, 0.3715, 0.6464], ["O", 0.9599, 0.4986, 0.6458], ["O", 0.9303, 0.4236, 0.9621], ["O", 0.3663, 0.18, 0.7981], ["O", 0.5197, 0.0149, 0.959], ["B", 0.404, 0.8324, 0.8136], ["B", 0.1728, 0.6019, 0.8145], ["O", 0.9797, 0.5527, 0.8965], ["B", 0.2121, 0.4732, 0.658], ["O", 0.7813, 0.0282, 0.7896], ["Ta", 0.4904, 0.1682, 0.9358], ["Ta", 0.5972, 0.6154, 0.7946], ["O", 0.477, 0.6802, 0.7767], ["Ta", 0.6895, 0.9854, 0.9326], ["O", 0.7619, 0.1431, 0.9046], ["O", 0.681, 0.2964, 0.958], ["O", 0.6693, 0.4551, 0.6972], ["O", 0.1632, 0.4446, 0.6865], ["O", 0.2121, 0.8451, 0.9608], ["B", 0.5127, 0.3295, 0.8767], ["O", 0.6619, 0.7541, 0.8228], ["O", 0.4132, 0.467, 0.8073], ["B", 0.8221, 0.1328, 0.8797], ["B", 0.3406, 0.4587, 0.9492], ["B", 0.2455, 0.8258, 0.7205], ["O", 0.5312, 0.8973, 0.8259], ["O", 0.2825, 0.6048, 0.647], ["O", 0.8227, 0.685, 0.9617], ["O", 0.6575, 0.5017, 0.8148], ["O", 0.1665, 0.2542, 0.709], ["O", 0.8412, 0.1738, 0.6453], ["B", 0.8396, 0.773, 0.7668], ["Ta", 0.3236, 0.3138, 0.784], ["B", 0.8387, 0.1743, 0.674], ["O", 0.94, 0.2707, 0.7917], ["O", 0.2328, 0.3199, 0.8895], ["O", 0.3369, 0.9038, 0.6994], ["B", 0.8914, 0.4325, 0.7315], ["Ta", 0.7243, 0.9524, 0.8269], ["B", 0.8895, 0.146, 0.7772], ["O", 0.184, 0.3521, 0.6441], ["O", 0.3567, 0.7093, 0.9622], ["O", 0.5602, 0.8692, 0.6943], ["O", 0.2071, 0.1189, 0.7542], ["O", 0.5139, 0.508, 0.6478], ["O", 0.8701, 0.7503, 0.7944], ["O", 0.2159, 0.6979, 0.9081], ["O", 0.3878, 0.2753, 0.8624], ["Ta", 0.314, 0.014, 0.7751], ["Ta", 0.337, 0.8267, 0.936], ["O", 0.0528, 0.977, 0.698], ["O", 0.5262, 0.4039, 0.7627], ["B", 0.2997, 0.3395, 0.7216], ["O", 0.6385, 0.4199, 0.8639], ["O", 0.0649, 0.83, 0.8576], ["O", 0.5202, 0.8684, 0.9163], ["O", 0.0089, 0.4906, 0.7481], ["Ta", 0.044, 0.0554, 0.7334], ["O", 0.1466, 0.9214, 0.7993], ["B", 0.0924, 0.305, 0.6929], ["Ta", 0.5222, 0.0139, 0.6842], ["Ta", 0.8484, 0.5205, 0.6732], ["B", 0.7084, 0.5076, 0.8417], ["O", 0.0719, 0.6398, 0.8102], ["O", 0.4775, 0.1416, 0.7495], ["O", 0.1416, 0.1336, 0.8564], ["O", 0.4685, 0.5022, 0.9612], ["O", 0.9499, 0.9549, 0.6435], ["O", 0.9468, 0.6932, 0.6928], ["Ta", 0.0032, 0.8488, 0.6656], ["Ta", 0.5033, 0.3318, 0.6697], ["O", 0.3046, 0.7023, 0.8223], ["O", 0.1315, 0.4601, 0.8942], ["O", 0.4969, 0.002, 0.6455], ["O", 0.7014, 0.8677, 0.9621], ["O", 0.8461, 0.6733, 0.6455], ["O", 0.5183, 0.6362, 0.6883], ["B", 0.2542, 0.2433, 0.8701], ["O", 0.8016, 0.9293, 0.9125], ["O", 0.9354, 0.8814, 0.7506], ["O", 0.3733, 0.1806, 0.9611], ["O", 0.3357, 0.5065, 0.9217], ["O", 0.2129, 0.3692, 0.9614], ["O", 0.9579, 0.1604, 0.8778], ["O", 0.0294, 0.8428, 0.9152], ["O", 0.7795, 0.6742, 0.9027], ["B", 0.5039, 0.7351, 0.7036], ["O", 0.4115, 0.342, 0.7083], ["O", 0.7605, 0.3711, 0.7442], ["O", 0.8985, 0.4312, 0.7022], ["O", 0.2239, 0.8906, 0.7433], ["O", 0.9577, 0.2058, 0.6902], ["O", 0.6082, 0.7597, 0.6439], ["B", 0.1427, 0.5954, 0.7422], ["O", 0.9431, 0.1352, 0.7512], ["Ta", 0.015, 0.7676, 0.82], ["B", 0.5504, 0.6427, 0.6595], ["B", 0.8133, 0.3017, 0.9579], ["O", 0.3692, 0.2086, 0.6449], ["O", 0.1461, 0.2674, 0.7992], ["B", 0.1112, 0.5683, 0.9004], ["O", 0.9061, 0.9877, 0.8415], ["O", 0.9921, 0.9811, 0.9608], ["O", 0.2445, 0.6111, 0.7616], ["O", 0.2999, 0.393, 0.7475], ["O", 0.1523, 0.8624, 0.6456], ["O", 0.4272, 0.6953, 0.7278], ["O", 0.3826, 0.9082, 0.7923], ["B", 0.0032, 0.0948, 0.8591], ["B", 0.0745, 0.3394, 0.8018], ["O", 0.5195, 0.2909, 0.9046], ["Ta", 0.875, 0.8345, 0.9366], ["B", 0.3855, 0.661, 0.7555], ["O", 0.5126, 0.1908, 0.6935], ["O", 0.1724, 0.6834, 0.7194], ["O", 0.7197, 0.1384, 0.6895], ["O", 0.8455, 0.6144, 0.8468]]}, "definitions": "The barrier for holes is the channel's valence edge less the insulator's, and that for electrons is the insulator's conduction edge less the channel's. By our own rule, the glass's valence edge passes over one filled level for every 20 anions, which in oxides usually puts it 0.2 to 0.7 eV under the highest, and with nitrogen can put it further. Its conduction edge passes over up to as many empty levels that are spread over fewer than ten atoms.", "run_times": ["r²SCAN and HSE06 on the channel's crystal (4 atoms): 11 s on 16 vCPUs (Intel Xeon).", "melt, quench and vibrations of the glass with PET-MAD, 6 runs (116 atoms): 1,143 to 2,749 s each on 4 vCPUs (AMD EPYC, Intel Xeon).", "r²SCAN relaxation of the glass in the DFT code, 6 runs (116 atoms): 215 to 746 s each on 16 vCPUs (AMD EPYC, Intel Xeon).", "levels of the glass in the DFT code, once with HSE06 and twice with dielectric-dependent PBE0, 6 runs (116 atoms): 225 to 488 s each on 16 vCPUs (AMD EPYC, Intel Xeon).", "melt and quench of the insulator on the channel with PET-MAD, 10 runs (293 atoms): 819 to 2,374 s each on 16 vCPUs (AMD EPYC, Intel Xeon).", "r²SCAN relaxation of the stack in the DFT code, 10 runs (383 atoms): 414 to 1,333 s each on 16 vCPUs (AMD EPYC, Intel Xeon)."]}